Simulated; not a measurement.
{"formula": "ThNiSi", "space_group": "I4_1md", "property": "plasma frequency and Fermi velocity", "method": {"name": "r²SCAN", "program": "The DFT code and BoltzTraP2 26.3.1", "known_error": "In our tests on 28 metals, its plasma frequencies missed the measured ones by 13% in the median and were mostly too high, most of all in the magnets Fe and FeSn, at 1.7 and 2.6 times the measured."}, "notes": ["BoltzTraP2 interpolated the bands from 161 irreducible k-points. The sums over the Fermi surface are at 300 K, without spin–orbit coupling. The plasma frequency is Drude's, unscreened. All electrons are taken to have one mean free path λ, which isn't calculated. Correlations that make electrons heavier are left out."], "values": {"plasma_frequency_eV": 3.03, "rms_fermi_velocity_1e5_m_per_s": 2.99, "resistivity_times_mean_free_path_1e-16_ohm_m2": 16.8, "lowest_plasma_frequency_eV": 2.69, "highest_plasma_frequency_eV": 3.19, "resistivity_times_mean_free_path_along_best_axis_1e-16_ohm_m2": 15.0, "resistivity_times_mean_free_path_along_worst_axis_1e-16_ohm_m2": 22.0}, "structure": {"cell": {"a": 4.085, "c": 13.956}, "sites": [["Th", "4a", 0, 0, 0], ["Ni", "4a", 0, 0, 0.4104], ["Si", "4a", 0, 0, 0.5801]], "relaxed_in": "r²SCAN", "starting_structure": "a calculated one from the Materials Project"}, "ground_state": {"method": "r²SCAN", "program": "dft", "energy_above_hull_meV_per_atom": 0, "magnetic_order": "none"}, "notes_on_the_results": {"notes": ["The plasma frequency is 3.19 eV in the ab plane and 2.69 along c, with a root mean square of 3.03. On their own k-mesh, these sums have 0.77 states per eV and atom at the Fermi level.", "The resistivity times λ is 15.0 × 10⁻¹⁶ Ω m² in the ab plane and 22.0 along c, with a harmonic mean of 16.8."]}, "run_times": {"this_property": ["r²SCAN single point with band energies, 2 runs (6 atoms, 400 k-points): 17 s (bands at 87 k-points) and 22 s (bands at 161 k-points) on 4 vCPUs (AMD EPYC).", "r²SCAN single point with band energies (6 atoms, 400 k-points, bands at 320 k-points): 11 s on 16 vCPUs (AMD EPYC).", "BoltzTraP2, band interpolation and Boltzmann transport, 2 runs (6 atoms, 5 bands): 4 s (87 irreducible k-points) and 6 s (161 irreducible k-points) on 4 vCPUs (AMD EPYC).", "Together these used 6.2 vCPU-minutes."]}}